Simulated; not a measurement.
{"formula": "FeCo4Zn2", "space_group": "Cmmm", "property": "plasma frequency and Fermi velocity", "method": {"name": "r²SCAN", "program": "The DFT code and BoltzTraP2 26.3.1", "known_error": "In our tests on 28 metals, its plasma frequencies missed the measured ones by 13% in the median and were mostly too high, most of all in the magnets Fe and FeSn, at 1.7 and 2.6 times the measured."}, "notes": ["BoltzTraP2 interpolated the bands from 1224 irreducible k-points. The sums over the Fermi surface are at 300 K, without spin–orbit coupling. The plasma frequency is Drude's, unscreened. All electrons are taken to have one mean free path λ, which isn't calculated. Correlations that make electrons heavier are left out.", "These are the figures of the magnetic order that is given, and can change much with that order.", "The remaining notes are on the crystal's structure and ground state.", "r²SCAN puts the magnetic metals Cr, Fe and Co too low in energy beside many of their compounds, so one that has been made can seem unstable, most of all where that element is among its competing phases.", "r²SCAN can give a metal moments that are too large, or that the real one lacks, and can choose the wrong order."], "caution": "The crystal's structure or ground state is in some doubt; see the notes after the results.", "structure": {"cell": {"a": 2.766, "b": 22.011, "c": 2.806}, "sites": [["Fe", "2a", 0, 0, 0], ["Co", "4i", 0, 0.1272, 0], ["Co", "4j", 0, 0.4341, 0.5], ["Zn", "4j", 0, 0.3004, 0.5]], "relaxed_in": "r²SCAN", "starting_structure": "a calculated one from the Alexandria database"}, "values": {"plasma_frequency_eV": 6.06, "rms_fermi_velocity_1e5_m_per_s": 5.35, "resistivity_times_mean_free_path_1e-16_ohm_m2": 9.93, "lowest_plasma_frequency_eV": 5.88, "highest_plasma_frequency_eV": 6.25, "resistivity_times_mean_free_path_along_best_axis_1e-16_ohm_m2": 8.45, "resistivity_times_mean_free_path_along_worst_axis_1e-16_ohm_m2": 15.1, "spin_polarisation_of_current_percent": 76}, "ground_state": {"method": "r²SCAN", "program": "dft", "energy_above_hull_meV_per_atom": 95, "magnetic_order": "ferromagnetic"}, "notes_on_the_results": {"notes": ["The plasma frequency is 6.25 eV along a, 6.06 along c and 5.88 along b, with a root mean square of 6.06.", "The resistivity times λ is 8.45 × 10⁻¹⁶ Ω m² along a, 8.51 along c and 15.1 along b, with a harmonic mean of 9.93.", "The mean plasma frequency is 5.70 eV for the majority spin and 2.08 eV for the minority spin, which add in squares. In these sums the two spins have 0.15 and 0.45 states per eV and atom, with root-mean-square velocities of 9.98 and 2.13 × 10⁵ m/s. With one relaxation time, the current's spin polarisation is 76%, in favour of the majority spin.", "The remaining notes are on the crystal's structure and ground state.", "The crystal's relaxation moved far from the starting structure."]}, "run_times": {"this_property": ["r²SCAN single point with band energies, 7 runs (7 atoms, 1,120 k-points, spin-polarised): from 14 s to 43 s (both of those: bands at 408 k-points) on 16 vCPUs, summing to 3.5 min.", "BoltzTraP2, band interpolation and Boltzmann transport, 3 runs (7 atoms, 17 bands): from 32 s (468 irreducible k-points) to 57 s (1,224 irreducible k-points) on 4 vCPUs (AMD EPYC), summing to 2.1 min.", "Together these used 64 vCPU-minutes."]}}